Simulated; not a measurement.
{"formula": "KNa2FeO3", "space_group": "Pnma", "property": "surface energy and band edges", "of": {"face": "(0 0 1)", "termination": "2 Na, with O at 0.53 Å beneath it as cut"}, "method": {"name": "r²SCAN+U (U = 2.5 eV on Fe) on a slab, with HSE06 for the band edges that are marked so", "program": "dft", "known_error": "Magnets with a gap are untested, and on ten faces of other crystals ionisation energies were on average 0.8 eV too low in r²SCAN and 0.4 eV off in HSE06, and up to 1.7 and 1.1 too low. No slab in those tests had a U."}, "notes": ["The slab was started in the crystal's magnetic order, and no other was tried at the face.", "The band edges are the crystal's own, and leave out the face's states in the gap.", "The moments are sizes, for each element's outermost atoms, however deep those lie. Each is within a sphere whose radius is about 0.4 of its atom's shortest bond, so a change in that bond at the face changes the value by that alone.", "The cut breaks 19.7 Na–O (2.30 to 2.31 Å) and 4.9 K–O (3.01 Å) bonds per nm², for the two new faces together.", "With a U, the d or f electrons at a face may have several states, and no other was sought.", "The slab is bare and stoichiometric. A learned potential (PET-OMat) chose its cut and starting positions, from which r²SCAN+U relaxed it, with its middle held. A reconstruction may have been missed.", "The remaining notes are on the crystal's structure and ground state.", "In our tests on oxides, the gap in r²SCAN with a U missed measured ones by 0.5 eV on average, and was about as often too wide as too narrow.", "r²SCAN+U can choose the wrong magnetic order, or give one to a crystal that really has none."], "caution": "Some of these results are doubtful; see the notes after them.", "structure": {"cell": {"a": 6.525, "b": 6.216, "c": 10.149}, "sites": [["K", "4c", 0.1616, 0.25, 0.4649], ["Na", "8d", 0.0104, 0.0088, 0.7691], ["Fe", "4c", 0.1691, 0.25, 0.0106], ["O", "4a", 0, 0, 0], ["O", "4c", 0.282, 0.25, 0.1785], ["O", "4c", 0.3361, 0.25, 0.8624]], "relaxed_in": "r²SCAN+U (U = 2.5 eV on Fe)", "starting_structure": "a measured one from the Crystallography Open Database", "slab": {"atoms": 84, "thickness_A": 30.4, "surface_cell": {"a": 6.22, "b": 6.52, "gamma": 90.0}}}, "values": {"surface_energy_J_per_m2": 1.01, "ionisation_energy_eV": 3.61, "electron_affinity_eV": 0.44, "ionisation_energy_hse06_eV": 4.28, "electron_affinity_hse06_eV": 0.17, "gap_at_face_eV": 2.13, "filled_surface_states_above_valence_top_eV": 0.29, "empty_surface_states_below_conduction_bottom_eV": 0.74, "tensile_surface_stress_averaged_over_directions_N_per_m": -0.6, "outer_atoms_move_out_from_slab_middle_A": {"Na": -0.12}, "moment_within_spheres_of_topmost_atoms_μB": {"Fe": 3.62}, "their_moment_within_spheres_in_the_crystal_μB": {"Fe": 3.65}}, "ground_state": {"method": "r²SCAN+U", "program": "dft", "energy_above_hull_meV_per_atom": 0, "magnetic_order": "antiferromagnetic"}, "notes_on_the_results": {"notes": ["The lowest of the face's empty states lies only 1.18 eV under the vacuum level, and so may reach well outside the face.", "Another cut of this face gives 0.97 J/m²."]}, "run_times": {"this_property": ["The learned potential PET-OMat, first guess at the structure, which DFT may not use (28 atoms): 22 s on 4 vCPUs (Intel Xeon).", "The learned potential PET-OMat, screening and relaxations of candidate slabs, 4 runs: from 85 s (at most 96 atoms, 1 face) to 5.7 min (at most 96 atoms, 9 faces) on 16 vCPUs (Intel Xeon), summing to 14 min.", "r²SCAN+U relaxation in a fixed cell, 8 runs (spin-polarised, cell with vacuum): from 40 s (56 atoms, 9 k-points, 4 steps) to 3.4 min (140 atoms, 4 k-points, 5 steps) on 16 vCPUs, summing to 12 min.", "r²SCAN+U single point, 14 runs (spin-polarised): from 16 s (28 atoms, 36 k-points) to 2.8 min (84 atoms, 8 k-points, cell with vacuum) on 16 vCPUs, summing to 15 min.", "r²SCAN+U single point (28 atoms, 32 k-points, spin-polarised): 86 s on 4 vCPUs (Intel Xeon).", "r²SCAN+U single point with band energies, 4 runs (spin-polarised, cell with vacuum): from 2.3 min (84 atoms, 8 k-points, bands at 17 k-points) to 5.2 min (140 atoms, 6 k-points, bands at 14 k-points) on 16 vCPUs (AMD EPYC), summing to 13 min.", "r²SCAN+U single point with band energies, 2 runs (28 atoms, 18 k-points, bands at 1 k-point, spin-polarised): 51 to 54 s each on 4 vCPUs (Intel Xeon).", "HSE06 single point with band energies (28 atoms, 18 k-points, bands at 4 k-points, spin-polarised): 59 s on 16 vCPUs (AMD EPYC).", "HSE06 single point, 4 runs (4 k-points, spin-polarised, cell with vacuum): from 86 s (56 atoms) to 3.4 min (84 atoms) on 16 vCPUs (AMD EPYC), summing to 9.1 min.", "Together these used 17 vCPU-hours.", "These runs were for 4 cuts of its faces together."]}}